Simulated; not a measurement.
{"formula": "Sc3IrO", "space_group": "Cmcm", "property": "Bader charges", "method": {"name": "r²SCAN, with Bader's analysis of the density", "program": "our DFT code", "known_error": "In our tests on over 100 crystals, our DFT code's and VASP's mean charges of an element differed by 0.01 e in the median, and by about 0.3 e at most, in perchlorates, where our DFT code's match a calculation with all the electrons."}, "notes": ["Sites are numbered by element in the order of the structure's list, and are given only where an element's atoms differ by 0.05 e or more.", "A Bader charge is not an oxidation state: in a salt it's usually smaller, and in an alloy it also counts how the atoms share the space.", "Our own script averages the atoms' charges, and gives any maximum of the density on a bond between two like atoms of a non-metal or metalloid to those atoms.", "Electrons between the atoms, as in an electride, count as an atom's unless the density has a maximum there.", "The values leave out spin–orbit coupling."], "caution": "The crystal's structure or ground state is in some doubt; see the notes after the results.", "structure": {"cell": {"a": 3.294, "b": 11.535, "c": 8.476}, "sites": [["Sc", "4c", 0, 0.0531, 0.25], ["Sc", "8f", 0, 0.3665, 0.0598], ["Ir", "4c", 0, 0.74, 0.25], ["O", "4a", 0, 0, 0]], "relaxed_in": "r²SCAN", "starting_structure": "a calculated one from the Alexandria database"}, "values": {"mean_charges_e": {"Sc": 1.47, "Ir": -2.78, "O": -1.53}, "charges_of_unlike_sites_e": {"Sc1": 1.37, "Sc2": 1.52}, "mean_basin_volumes_Å3": {"Sc": 11.5, "Ir": 32.5, "O": 12.9}, "electrons_outside_the_atoms_per_formula_unit": 0.1}, "ground_state": {"method": "r²SCAN", "program": "our DFT code", "energy_above_hull_meV_per_atom": 40, "magnetic_order": "none"}, "notes_on_the_results": {"notes": ["The density has maxima away from the nuclei, whose 0.10 electrons per formula unit belong to no atom.", "The remaining notes are on the crystal's structure and ground state.", "Another structure of this formula, one built by analogy with a form of Sc₃AuO, in space group R-3c, lies 21 meV per atom below the crystal."]}, "run_times": {"this_property": ["Our DFT code, r²SCAN single point with Bader charges (10 atoms, 600 k-points): 39 s on 4 vCPUs (AMD EPYC)."]}}